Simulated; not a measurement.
{"formula": "CsPuCl5", "space_group": "C2/c", "property": "relaxed structure and formation energy", "method": {"name": "r²SCAN+rVV10", "program": "dft", "known_error": "On compounds of Pa to Cm in our tests, with or without rVV10, it missed over 50 measured formation enthalpies by 0.07 to 0.08 eV per atom and 147 volumes by 2.2% on average."}, "notes": ["A learned potential took the relaxation's first steps, and DFT finished it. No distortion of lower symmetry was looked for, except any that an order of spins or orbitals brings, so the crystal may be unstable against one.", "The values with spin–orbit coupling rest on a further run, with no atom moved and the spins started along c. All the others leave it out. With Pa to Cm we haven't tested the coupling's effect on the formation energy against measurement, and it can differ much between functionals and between programs.", "The hull is built from a list of measured and predicted phases of these elements, in the same method. Most of those were relaxed by a learned potential and then loosely by DFT, which in a few left the potential's cell as it was.", "In our tests the cohesive energies of Th to Cm missed by up to 1 eV per atom.", "The density takes Pu's mass number as 244.", "A label such as Cl1 counts that element's sites, in the structure's order.", "The formation energy is relative to bcc Cs, distorted δ-Pu (not its usual form, antiferromagnetic in r²SCAN+rVV10, unlike the real metal) and Cl₂ molecules.", "Our list of phases has no other structure of this formula, so none was compared.", "A partly filled 5f shell has several states in r²SCAN, and a calculation can end in one that is up to 0.1 eV per atom above the lowest, with another gap and another ranking of the magnetic orders.", "The moments on plutonium are the spins alone, without the orbital moment, which opposes the spin and is usually as large or larger. The real moments on plutonium, and their order, may be quite different, or they may vanish.", "Plutonium has no stable isotope, so this crystal is radioactive.", "r²SCAN+rVV10 can choose the wrong magnetic order, or give one to a crystal that really has none."], "caution": "Some of these results are doubtful; see the notes after them.", "values": {"formation_energy_eV_per_atom": -2.223, "energy_above_hull_meV_per_atom": 59, "cohesive_energy_eV_per_atom": 3.8, "band_gap_eV": 0.96, "gap_is_direct": true, "least_direct_gap_eV": 0.96, "density_g_per_cm3": 4.15, "volume_Å3_per_atom": 31.67, "magnetic_order": "ferromagnetic", "kind_of_order_is_decided_in_this_method": false, "net_moment_μB_per_formula_unit": 4.0, "formation_energy_with_spin_orbit_eV_per_atom": -2.239, "band_gap_with_spin_orbit_eV": 0.89, "dimensions_of_bonding": 3, "is_polar": false, "nearest_neighbours_Å": {"Pu–Cl": 2.54, "Cs–Cl": 3.55}, "neighbours": {"Cs": "12 Cl at 3.55 to 3.96 Å [2 more Cl at 4.36 Å]", "Pu": "6 Cl (2 at 2.54, 2 at 2.55 and 2 at 2.75 Å) [PuCl₆ octahedron, angles 85 to 95°]", "Cl1": "2 Pu at 2.75 Å (178° apart) and 2 Cs at 3.67 and 3.77 Å", "Cl2": "1 Pu at 2.55 Å and 2 Cs at 3.55 and 3.64 Å", "Cl3": "1 Pu at 2.54 Å and 3 Cs (1 at 3.80, 1 at 3.94 and 1 at 3.96 Å)"}, "lowest_mixture_of_other_formulas": [{"formula": "Cs2PuCl6", "space_group": "P-3m1", "share_of_atoms": 0.643, "formation_energy_eV_per_atom": -2.354, "structure_is_from": "the Materials Project"}, {"formula": "PuCl4", "space_group": "C2/c", "share_of_atoms": 0.357, "formation_energy_eV_per_atom": -2.151, "structure_is_by_analogy": true}], "energy_above_that_mixture_meV_per_atom": 59}, "structure": {"cell": {"a": 12.108, "b": 7.443, "c": 10.986, "beta": 116.4}, "sites": [["Cs", "4e", 0, 0.4987, 0.25], ["Pu", "4a", 0, 0, 0], ["Cl", "4e", 0, 0.005, 0.25], ["Cl", "8f", 0.1442, 0.2701, 0.0645], ["Cl", "8f", 0.1711, 0.2321, 0.5935]], "relaxed_in": "r²SCAN+rVV10", "before_relaxation": {"source": "a calculated one from the Alexandria database", "space_group": "C2/c", "cell": {"a": 12.691, "b": 8.767, "c": 10.777, "beta": 113.65}, "sites": [["Cs", "4e", 0, 0.472, 0.25], ["Pu", "4a", 0, 0, 0], ["Cl", "4e", 0, 0.0496, 0.25], ["Cl", "8f", 0.0944, 0.2643, 0.0196], ["Cl", "8f", 0.1956, 0.1273, 0.6094]]}}, "notes_on_the_results": {"notes": ["The crystal's relaxation moved far from the starting structure.", "Through its 6 Cl, Pu shares corners with 2 Pu (Pu–Cl–Pu 178°). That count leaves out Cs.", "The magnetic order is undecided, since the lowest states are too close to rank with confidence.", "The gap depends on the order: in r²SCAN+rVV10 and on the same k-points, another state, with opposed spins and no net moment, has a gap that is 0.06 eV wider.", "The band gap is direct, at Γ. Both edges of the gap belong to the majority spin. The conduction bands are as low at the zone-boundary point k = (1, 0, 0), to within 0.01 eV. r²SCAN puts the filled 5f levels of plutonium too high and the empty ones too low, so the real gap may be much wider than r²SCAN's, as it was by 1.5 to 2 eV in our tests of three dioxides. Here k is in the reciprocal axes of the conventional cell."]}, "run_times": {"relaxation_and_ground_state": ["The learned potential PET-OMat, first guess at the structure, which DFT may not use (14 atoms): 7 s on 4 vCPUs (AMD EPYC).", "r²SCAN+rVV10 single point (14 atoms, 18 k-points, spin-polarised): 5.2 min on 4 vCPUs (Intel Xeon).", "r²SCAN+rVV10 single point, 16 runs (spin-polarised): from 68 s (14 atoms, 48 k-points, light settings) to 3.4 min (14 atoms, 120 k-points) on 16 vCPUs (Intel Xeon), summing to 27 min.", "r²SCAN+rVV10 relaxation, 6 runs (spin-polarised): from 2.8 min (14 atoms, 96 k-points, 2 steps) to 10 min (14 atoms, 18 k-points, 19 steps) on 16 vCPUs (Intel Xeon), summing to 35 min.", "r²SCAN+rVV10 single point with band energies, 3 runs (14 atoms, spin-polarised): from 1.9 min (96 k-points, bands at 21 k-points) to 2.5 min (96 k-points, bands at 108 k-points) on 16 vCPUs (Intel Xeon), summing to 6.8 min.", "r²SCAN+rVV10+SOC single point with band energies (14 atoms, 30 k-points, bands at 16 k-points): 7.8 min on 16 vCPUs (Intel Xeon).", "Together these used 21 vCPU-hours."]}}